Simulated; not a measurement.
{"formula": "AgAuP3", "space_group": "C2/m", "property": "surface energy and band edges", "of": {"face": "(0 0 1)", "termination": "half a plane of Ag, with P at 0.15 Å beneath it as cut"}, "method": {"name": "r²SCAN on a slab, with HSE06 for the band edges that are marked so", "program": "dft", "known_error": "In our tests on ten faces, ionisation energies were on average 0.4 eV off in HSE06 and 0.8 in r²SCAN, and up to 1.1 and 1.7 too low (MgO), and seven faces' affinities 0.3 and 0.4 eV off on average, and up to 0.9 and 1.2; the surface energy is untested."}, "notes": ["The band edges given are the crystal's own.", "Broken P–P bonds may be left dangling, and a face that rebonds can have a far lower energy and other band edges.", "The surface stress is rough: in our test on one face of a metal, it went from 0.8 to 1.9 N/m with the mesh and the thickness.", "The cut leaves half of one plane on each side, and a face that ends in a whole plane can have very different values.", "The cut breaks 4.6 Ag–P (2.41 Å) and 2.3 P–P (2.24 Å) bonds per nm², besides 9.3 Au–P (3.12 Å) and 4.6 Ag–Ag (2.91 Å) contacts, for the two new faces together.", "The slab is bare and stoichiometric. A learned potential (PET-OMat) chose its cut and starting positions, from which r²SCAN relaxed it, with its middle held. A reconstruction may have been missed.", "The values leave out spin–orbit coupling."], "caution": "Some of these results are doubtful; see the notes after them.", "structure": {"cell": {"a": 5.829, "b": 14.81, "c": 4.727, "beta": 106.85}, "sites": [["Ag", "4e", 0.25, 0.25, 0], ["Au", "4h", 0, 0.1096, 0.5], ["P", "4i", 0.3171, 0, 0.0335], ["P", "8j", 0.1671, 0.3802, 0.681]], "relaxed_in": "r²SCAN", "starting_structure": "a calculated one, made by putting other elements into a structure from the Materials Project or the Crystallography Open Database and relaxing it with the learned potential PET-OMat", "slab": {"atoms": 50, "thickness_A": 22.6, "surface_cell": {"a": 5.83, "b": 7.96, "gamma": 68.5}}}, "values": {"surface_energy_J_per_m2": 0.8, "ionisation_energy_eV": 4.88, "electron_affinity_eV": 4.66, "ionisation_energy_hse06_eV": 5.08, "electron_affinity_hse06_eV": 4.5, "work_function_eV": 4.95, "gap_at_face_eV": 0.0, "tensile_surface_stress_averaged_over_directions_N_per_m": 0.5, "outer_atoms_move_out_from_slab_middle_A": {"Ag": -0.95}}, "ground_state": {"method": "r²SCAN", "program": "dft", "energy_above_hull_meV_per_atom": 7, "magnetic_order": "none"}, "notes_on_the_results": {"notes": ["Relaxing moves Ag atoms by up to 1.5 Å, so the values are of a face that has rearranged, and may no longer end as it was cut.", "The face has states of its own at the Fermi level. Moments or a larger reconstruction could open a gap and lower the energy.", "HSE06 was run on a mesh that is coarse for a slab with no gap, so its band edges are less sure.", "Another cut of this face, which the learned potential puts about as low or lower, wasn't calculated to the end or failed a check.", "The remaining notes are on the crystal's structure and ground state.", "The crystal lies 7 meV per atom above another structure of this formula, one from our own calculations in space group C2/m too but with its atoms arranged differently.", "In r²SCAN, a gap as narrow as this crystal's is often half the real one, or less."]}, "run_times": {"this_property": ["The learned potential PET-OMat, first guess at the structure, which DFT may not use (10 atoms): 12 s on 4 vCPUs (AMD EPYC).", "The learned potential PET-OMat, screening and relaxations of candidate slabs, 3 runs (at most 128 atoms): from 1.8 min (1 face) to 6.8 min (13 faces) on 16 vCPUs (AMD EPYC), summing to 11 min.", "r²SCAN single point, 17 runs: from 12 s (20 atoms, 96 k-points) to 2.9 min (60 atoms, 49 k-points, cell with vacuum) on 16 vCPUs (AMD EPYC), summing to 19 min.", "r²SCAN single point, 5 runs: from 13 s (10 atoms, 150 k-points) to 47 s (20 atoms, 30 k-points, cell with vacuum) on 4 vCPUs (AMD EPYC), summing to 1.9 min.", "r²SCAN relaxation in a fixed cell, 10 runs (cell with vacuum): from 26 s (30 atoms, 16 k-points, 6 steps) to 2.8 min (120 atoms, 6 k-points, 7 steps) on 16 vCPUs (AMD EPYC), summing to 13 min.", "r²SCAN single point with band energies, 3 runs (cell with vacuum): from 58 s (30 atoms, 30 k-points, bands at 38 k-points) to 4.4 min (120 atoms, 8 k-points, bands at 17 k-points) on 16 vCPUs (AMD EPYC), summing to 8.6 min.", "r²SCAN single point with band energies, 2 runs (10 atoms, 90 k-points, bands at 1 k-point): 9 s each on 4 vCPUs (AMD EPYC).", "HSE06 single point with band energies (10 atoms, 90 k-points, bands at 5 k-points): 32 s on 16 vCPUs (AMD EPYC).", "HSE06 single point, 4 runs (cell with vacuum): from 38 s (20 atoms, 12 k-points) to 5.3 min (80 atoms, 4 k-points) on 16 vCPUs (AMD EPYC), summing to 11 min.", "Together these used 17 vCPU-hours.", "These runs were for 5 cuts of its faces together."]}}